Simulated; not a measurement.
{"formula": "In4Se3", "space_group": "Pnnm", "property": "point defect", "of": {"defect": "P on Se's site", "site": ["Se", "4g", 0.3484, 0.0957, 0]}, "method": {"name": "DD-RSH-CAM supercell at one k-point, with the atoms held where r²SCAN+rVV10 left them after a search in PBEsol, and corrected for its size", "program": "VASP 6.6.1, with our DFT code for the band gap and the permittivities, and pydefect 0.10.1 for the correction", "known_error": "Four deep acceptors' levels were 0.4 to 1.2 eV deeper than measured."}, "notes": ["Those differ slightly, which adds to the error of any difference between the runs, and can by itself fail a check.", "Only the nearest neighbours are listed, so longer bonds may be left out.", "A shallow level's depth isn't the hybrid's own, since the model takes its mass and permittivity from the study in r²SCAN."], "caution": "Some of these results are doubtful; see the notes after them.", "structure": {"cell": {"a": 12.369, "b": 15.302, "c": 4.099}, "sites": [["In", "4g", 0.0251, 0.1865, 0], ["In", "4g", 0.1048, 0.4253, 0], ["In", "4g", 0.1434, 0.0327, 0], ["In", "4g", 0.1607, 0.7099, 0], ["Se", "4g", 0.3432, 0.4241, 0], ["Se", "4g", 0.3484, 0.0957, 0], ["Se", "4g", 0.3609, 0.7704, 0]], "relaxed_in": "r²SCAN+rVV10", "starting_structure": "a calculated one from the Materials Project"}, "values": {"host_band_gap_eV": 0.59, "stable_charges": [0, -1], "transition_levels": [{"charges": "0/-1", "above_valence_band_eV": 0.0, "below_conduction_band_eV": 0.59, "kind": "shallow acceptor"}]}, "ground_state": {"method": "r²SCAN+rVV10", "program": "our DFT code", "energy_above_hull_meV_per_atom": 9, "magnetic_order": "none"}, "notes_on_the_results": {"notes": ["Charges from +1 to −1 were calculated, in a supercell of 84 atoms whose images lie 12.3 Å apart. There, at one mean-value k-point, away from Γ, VASP relaxed twelve defect structures with PBEsol, and then, with r²SCAN+rVV10, the best at each charge that the defect held. A relaxation stops, often at its first step in the second functional, once it is predicted to gain under 4 meV more in the first or 8 meV in the second, and that gain is counted. One that runs out of steps may have up to 50 meV left. The size correction (after Kumagai and Oba) uses a static permittivity of 22 to 31 by axis, from our DFT code's perturbation theory with r²SCAN. That functional gives this crystal a direct gap of only 0.44 eV, so the permittivity is a rough one, from a coarse k-mesh that avoids the points of high symmetry. Of three sites it is on the one that is lowest at a charge of −1, by 0.04 and 0.24 eV in PBEsol. Its other charges were started only there, and on another site its levels may differ.", "VASP then ran DD-RSH-CAM on two of the defect's structures and on the perfect cell, with the atoms held. Those are the states that were stable in r²SCAN or might become so, and the hybrid hasn't tested any other charge. The valence-band top is the perfect cell's highest level, moved by r²SCAN's step from its k-point to the true top, and the gap of 0.6 eV is DD-RSH-CAM's by our DFT code. DD-RSH-CAM's share of exact exchange falls from 100% at short range to 8% at long range, which is the inverse of the crystal's electronic permittivity, and is half way between at 0.4 Å.", "As the Fermi level rises through the gap, the defect's charge goes from 0 to −1. (0/−1) is shallow: no deeper state of its hole was found, and a hydrogen-like model with a calculated band mass of 0.29 free-electron masses binds it by under 0.01 eV. No positive state was found to be stable in the gap.", "Counting from the valence-band top, the study from r²SCAN+rVV10's energies, in HSE06's gap of 0.6 eV, has (0/−1) shallow, under 0.01 eV from the valence-band top by a hydrogen-like model.", "At a charge of −1, it has 5 In at 2.58 to 3.12 Å, where Se had 3 In at 2.70 Å.", "In DD-RSH-CAM some of the charge is in a band at a charge of 0, so that state is left out.", "These further numbers aren't settled. A state at a charge of 0 isn't counted, since some of the charge is in a band. If it is counted, then by DD-RSH-CAM's own states, at 0 and −1, (0/−1) lies 0.05 eV inside the valence band. The energy of so spread a hole depends on the cell. At its one k-point, the perfect crystal's highest filled level lies 0.27 eV below the valence-band top, and the hole gains up to 0.11 eV by exchange with itself.", "The remaining notes are on the crystal's structure and ground state.", "In r²SCAN+rVV10, a gap as narrow as this crystal's is often half the real one, or less."]}, "run_times": {"this_property": ["Our DFT code, r²SCAN DFPT permittivity and Born charges with their ground state (28 atoms, 60 k-points, further k-points of its own for the field's response): 8.3 min on 16 vCPUs (Intel Xeon).", "Our DFT code, RPA@r²SCAN dielectric matrix at one q-point with its ground state (28 atoms, 2 k-points, 3,236 empty bands, 100 eV screening cutoff): 5.5 min on 16 vCPUs (AMD EPYC).", "Our DFT code, DD-RSH-CAM single point (28 atoms, 12 k-points): 4.2 min on 32 vCPUs (AMD EPYC).", "Our DFT code, DD-RSH-CAM's screened stand-in single point with band energies (28 atoms, 12 k-points, bands at 3 k-points): 8.7 min on 32 vCPUs (Intel Xeon).", "Our DFT code, r²SCAN single point (28 atoms, 12 k-points): 23 s on 4 vCPUs (AMD EPYC).", "Our DFT code, r²SCAN single point (28 atoms, 60 k-points): 19 s on 16 vCPUs (AMD EPYC).", "Our DFT code, r²SCAN single point with band energies, 4 runs (28 atoms, 32 k-points): from 16 s (bands at 7 k-points) to 42 s (bands at 70 k-points) on 16 vCPUs (AMD EPYC), summing to 95 s.", "Our DFT code, r²SCAN single point with band energies (28 atoms, 24 k-points, bands at 4 k-points): 49 s on 4 vCPUs (Intel Xeon Platinum 8488C).", "Our DFT code, HSE06 single point with band energies (28 atoms, 12 k-points, bands at 3 k-points): 3.5 min on 32 vCPUs (Intel Xeon).", "Our DFT code, r²SCAN DFPT permittivity and Born charges with their ground state (28 atoms, 12 k-points): 12 min on 16 vCPUs (AMD EPYC).", "Our DFT code, r²SCAN DFPT Γ-point phonons with their ground state (28 atoms, 12 k-points): 4.1 min on one H100 GPU.", "pydefect, finite-size charge corrections, 12 runs: 2 s each on 4 vCPUs, summing to 24 s.", "Its runs, timed or not, include those on the perfect crystal, and the semilocal search for the defect's structures."]}}